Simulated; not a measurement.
{"formula": "HfMoFe4", "space_group": "F-43m", "property": "orbital make-up of the electronic states", "method": {"name": "r²SCAN, with Löwdin's projections of the states", "program": "our DFT code", "known_error": "In our tests on 61 crystals, our DFT code and VASP agreed within 0.05 eV on a centre and 1 point on a share nine times in ten, but another choice of orbitals often changes a share by 10 to 60% of itself, and typically moves a centre by 0.1 eV, or by 0.3 for an early metal's d and 0.7 for a metal's p."}, "notes": ["Our DFT code projects the states on free atoms' orbitals, made orthogonal by Löwdin's method, and our own script averages over energy, so counts and shares are approximate.", "A shell's centre is the mean energy of the middle 80% of its filled states, over all its element's atoms, and its marks are the means around their 10% and 90% points. Its count includes its share of the bonds, so a formally empty shell has one too.", "Energies are from the Fermi level, and states are counted down to −12 eV, or −17 for Hf 5d and Mo 4d. A shell may have gaps between its marks, so its centre is a mean and needn't be a level. Weight in a distant band can pull a mark far out, and the centre too.", "Densities of states are of both spins, and are converged to about 5%, except beside narrow peaks and in dips. Those at the Fermi level are averaged over about 0.1 eV, so beside a steep edge they take in its tail.", "The rest of the states lies in shells that aren't named, such as most elements' outer s, or in no orbital, as between the atoms. Most metals' empty p shells aren't projected on, so their neighbours' counts and shares take in part of that weight.", "These states are calculated without spin–orbit coupling, which would split Hf 5d.", "The remaining notes are on the crystal's structure and ground state.", "r²SCAN puts the magnetic metals Cr, Fe and Co too low in energy beside many of their compounds, so one that has been made can seem unstable, most of all where that element is among its competing phases.", "r²SCAN can give a metal moments that are too large, or that the real one lacks, and can choose the wrong order."], "structure": {"cell": {"a": 6.917}, "sites": [["Hf", "4a", 0, 0, 0], ["Mo", "4c", 0.25, 0.25, 0.25], ["Fe", "16e", 0.6244, 0.6244, 0.6244]], "relaxed_in": "r²SCAN", "starting_structure": "a calculated one from the Alexandria database"}, "values": {"filled_shells": {"Hf 5d": {"electrons_per_atom": 3.2, "centre_eV": -2.24, "lower_mark_eV": -4.6, "upper_mark_eV": -0.5}, "Mo 4d": {"electrons_per_atom": 5.4, "centre_eV": -1.87, "lower_mark_eV": -4.3, "upper_mark_eV": -0.3}, "Fe 3d": {"electrons_per_atom": 6.7, "centre_eV": -2.5, "lower_mark_eV": -4.3, "upper_mark_eV": -0.9}}, "states_at_the_fermi_level_per_eV_per_atom": 0.82, "mean_states_per_eV_per_atom_in_ranges_from_the_fermi_level": {"−1.5 to 0 eV": 1.36, "−0.3 to 0 eV": 0.91, "0 to 0.3 eV": 0.58, "0 to 1.5 eV": 0.84}, "shares_at_the_fermi_level_percent": {"Fe 3d": 43, "Mo 4d": 35, "Hf 5d": 11, "the rest": 12}, "states_at_the_fermi_level_per_eV_per_atom_of_its_element": {"Hf 5d": 0.56, "Mo 4d": 1.71, "Fe 3d": 0.52}}, "ground_state": {"method": "r²SCAN", "program": "our DFT code", "energy_above_hull_meV_per_atom": 114, "magnetic_order": "ferromagnetic"}, "notes_on_the_results": {"notes": ["Within 1.5 eV of the Fermi level the density of states, per eV and atom and averaged over about 0.1 eV, is highest (2.32) at −1.15 eV. It stays above half of that from −1.93 to −0.68 eV, which reaches beyond those 1.5 eV. Within 1.5 eV of the Fermi level it is lowest (0.50) at +0.20 eV."]}, "run_times": {"this_property": ["Our DFT code, r²SCAN single point with density of states (6 atoms, 9×9×9 k-mesh, 17×17×17 k-mesh for the density of states, spin-polarised): 51 s on 4 vCPUs (AMD EPYC)."]}}